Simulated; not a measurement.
{"formula": "MgCoSn4", "space_group": "I4/mcm", "property": "Bader charges", "method": {"name": "r²SCAN, with Bader's analysis of the density", "program": "our DFT code", "known_error": "In our tests on over 100 crystals, our DFT code's and VASP's mean charges of an element differed by 0.01 e in the median, and by about 0.3 e at most, in perchlorates, where our DFT code's match a calculation with all the electrons."}, "notes": ["A Bader charge is not an oxidation state: in a salt it's usually smaller, and in an alloy it also counts how the atoms share the space.", "Our own script averages the atoms' charges, and gives any maximum of the density on a bond between two like atoms of a non-metal or metalloid to those atoms.", "Electrons between the atoms, as in an electride, count as an atom's unless the density has a maximum there.", "The values leave out spin–orbit coupling.", "The remaining notes are on the crystal's structure and ground state.", "r²SCAN puts the magnetic metals Cr, Fe and Co too low in energy beside many of their compounds, so one that has been made can seem unstable, most of all where that element is among its competing phases. r²SCAN puts grey tin, the reference for Sn, about 0.1 eV per atom too far below white tin, the metal (against the real difference in Mehl et al., arXiv:2010.07168). So a metal's formation energy can be about 0.1 eV too high for each Sn atom, as our fit to measured intermetallics also finds, with a wide scatter. That changes its energy above the hull only where elemental Sn is a competing phase.", "r²SCAN can give a metal moments that are too large, or that the real one lacks, and can choose the wrong order."], "structure": {"cell": {"a": 6.667, "c": 11.729}, "sites": [["Mg", "4c", 0, 0, 0], ["Co", "4a", 0, 0, 0.25], ["Sn", "16l", 0.1591, 0.6591, 0.1413]], "relaxed_in": "r²SCAN", "starting_structure": "a calculated one, made by putting other elements into a structure from the Materials Project or the Crystallography Open Database and relaxing it with the learned potential PET-OMat"}, "values": {"mean_charges_e": {"Mg": 1.56, "Co": -0.45, "Sn": -0.28}, "mean_basin_volumes_Å3": {"Mg": 6.5, "Co": 16.1, "Sn": 26.9}}, "ground_state": {"method": "r²SCAN", "program": "our DFT code", "energy_above_hull_meV_per_atom": 127, "magnetic_order": "ferromagnetic"}, "run_times": {"this_property": ["Our DFT code, r²SCAN single point with Bader charges (12 atoms, 8×8×8 k-mesh, spin-polarised): 47 s on 16 vCPUs (AMD EPYC)."]}}